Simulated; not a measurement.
{"reaction": "Sn(NCO)4 → Sn(NCO)3 + NCO", "what": "Loss of NCO from tetrakis(isocyanato)tin as a radical, in the gas", "ligands": {"NCO": "isocyanato"}, "about": "Each species is calculated as one uncharged molecule in vacuum, in its lowest form found, whatever its form in a real solid, liquid or vapour. Molecules are chosen to fill series, and some have never been made.", "series": ["Loss of NCO from M(NCO)4 as a radical, in the gas", "Loss of X from SnX4 as a radical, in the gas", "Loss of NCO from Sn(NCO)Z3 as a radical, in the gas"], "method": {"program": "The DFT code, in Gaussian basis sets, with all electrons and scalar relativity (X2C).", "structures": "Shapes, conformers and spins were searched with the learned potential OrbMol-v2. The lowest few of each spin were then relaxed in PBE0-D3(BJ), which also gave the harmonic vibrations. That used x2c-TZVPPall on C and H, and the energies' basis on other atoms.", "energies": "Single points on those structures, each with a search for lower electronic states, in x2c-TZVPPall (quadruple zeta from K on) with added diffuse functions, and with no counterpoise correction. Open shells are unrestricted, and so is a singlet where that lowers it. Each species has the spin that is lowest in ωB97M-V, which is the main method. ωB97M(2) is a double hybrid.", "CCSD(T)": "On restricted Hartree–Fock orbitals, in x2c-TZVPPall, plus MP2's change on going to x2c-QZVPPall with added diffuse functions. Hf to Hg instead have cc-pwCVTZ-PP and cc-pwCVQZ-PP, with core potentials. The valence is correlated, with any shells just under it, and the rest is frozen. It isn't extrapolated to a complete basis.", "thermal_terms": "An ideal gas at 1 bar, of rigid rotors with PBE0-D3(BJ)'s unscaled harmonic vibrations. The entropy of modes under about 100 cm⁻¹ is damped by Grimme's formula. Only one conformer counts, so entropies and free energies of floppy molecules are rough. All the methods share these terms, and the spin–orbit shift.", "charges_and_bond_orders": "Intrinsic charges and spin populations come from the DFT code's own form of intrinsic atomic orbitals, and bond orders are Wiberg–Mayer indices in similar orbitals.", "spin_orbit_coupling": "Its shift is that of self-consistent two-component PBE0, in a triple-zeta basis with spin–orbit core potentials on heavy atoms. A light degenerate radical has its first-order lowering instead, and a free F, Cl or Br atom has its hydride's shift plus that lowering (an atom's from the DFT code's built-in PBE atom)."}, "check_against_measurements": "This reaction counts as unchecked, as the check had too few cases like it. On 36 measured main-group bond enthalpies (nearly all to H, halogens or alkyls, and none of them to Ga or In), ωB97M-V is off by a mean of 10 kJ/mol (3.1%), and passes the marks that were set beforehand.", "check_of_the_search": "Of 139 random reactions that were searched again, with 2.5 times the effort and other random starts, 0 of 263 species and 2 of 32 saddles came out over 4 kJ/mol lower. The largest fall in a barrier was 41 kJ/mol (13%). The reaction enthalpies moved by a mean of 0.1 kJ/mol (0.04%). That leaves out 1 whose repeat hadn't ended.", "products_less_reactants": {"enthalpy_at_298_K_kJ_per_mol": {"ωB97M-V": 347.1, "PBE0-D3(BJ)": 338.0, "r²SCAN-D4": 321.3, "ωB97M(2)": 358.3, "CCSD(T)": 354.4}, "agreement": "The 5 values agree on its sign. They span 37 kJ/mol, or 11% of ωB97M-V's.", "its_parts_kJ_per_mol": {"ωB97M-V electronic energy": 357.3, "spin–orbit shift": -0.7, "PBE0-D3(BJ) zero-point energy": -10.6, "heating to 298 K": 1.0}, "PBE0-D3(BJ)_entropy_at_298_K_J_per_mol_K": 150, "ωB97M-V_Gibbs_energy_at_1_bar_kJ_per_mol": {"298 K": 302, "500 K": 269, "700 K": 237}, "D3(BJ)_dispersion's_part_of_PBE0's_value_kJ_per_mol": 9.5}, "the_broken_bond_in_PBE0-D3(BJ)": {"ligand": "NCO", "distances_Å": {"Sn–N": 1.988}, "bond_order": 0.73, "relaxed_force_constant_N_per_m": 288, "ligand's_intrinsic_charge_e": -0.45, "ligand's_Bader_charge_e": -0.61, "electronic_energy_to_part_the_unrelaxed_fragments_kJ_per_mol": 364, "their_relaxation_afterwards_kJ_per_mol": {"the rest": -15, "the ligand": -2}}, "ceilings_on_the_rate": {"method": "A rough ceiling, as no path was searched: the equilibrium constant, times the rate at which the two products would rejoin if every collision of hard spheres 5 Å across did so, and at most kT/h. A barrier to rejoining, a change of spin or the need to line up makes the real rate lower, perhaps by powers of ten. It's the forward rate alone, in the high-pressure limit, so a small molecule at a reactor's pressure can be far slower, and a surface far faster. The rates aren't checked against measurements, and an error of 10 kJ/mol changes one 8-fold at 300 °C. The methods share their entropies, whose error can be tenfold too, and isn't in the spread.", "200 °C": {"log10_of_the_rate_per_s": {"ωB97M-V": -20.4, "PBE0-D3(BJ)": -19.4, "r²SCAN-D4": -17.6, "ωB97M(2)": -21.7, "CCSD(T)": -21.2}, "spread_across_methods_in_powers_of_ten": 4.1, "in_ωB97M-V": {"set_by": "the products' parting", "ΔH_kJ_per_mol": 346, "log10_of_the_prefactor_of_exp(−ΔH/RT)_per_s": 17.8}}, "300 °C": {"log10_of_the_rate_per_s": {"ωB97M-V": -13.7, "PBE0-D3(BJ)": -12.9, "r²SCAN-D4": -11.3, "ωB97M(2)": -14.7, "CCSD(T)": -14.4}, "spread_across_methods_in_powers_of_ten": 3.4, "in_ωB97M-V": {"set_by": "the products' parting", "ΔH_kJ_per_mol": 345, "log10_of_the_prefactor_of_exp(−ΔH/RT)_per_s": 17.8}}, "400 °C": {"log10_of_the_rate_per_s": {"ωB97M-V": -9.0, "PBE0-D3(BJ)": -8.3, "r²SCAN-D4": -7.0, "ωB97M(2)": -9.8, "CCSD(T)": -9.5}, "spread_across_methods_in_powers_of_ten": 2.9, "in_ωB97M-V": {"set_by": "the products' parting", "ΔH_kJ_per_mol": 344, "log10_of_the_prefactor_of_exp(−ΔH/RT)_per_s": 17.7}}}, "species": [{"species": "Sn(NCO)4", "name": "tetrakis(isocyanato)tin", "formula": "C4N4O4Sn", "spin": "singlet", "starts_relaxed": {"by the learned potential": 32, "by DFT, until clearly higher": 3}, "in_PBE0-D3(BJ)": {"bonds_to_the_centre": [{"ligand": "NCO", "count": 4, "distances_Å": {"Sn–N": 1.982}, "bond_order": 0.74, "relaxed_force_constant_N_per_m": 294, "ligand's_intrinsic_charge_e": -0.44}], "angles_degrees": {"N–Sn–N": [108, 110, 111]}, "centre's_charge_e": {"intrinsic": 1.77, "Bader": 2.42}, "dipole_moment_D": 0.53, "highest_filled_level_eV": -9.36, "orbital_gap_eV": 6.92, "zero_point_energy_kJ_per_mol": 140.8, "entropy_at_298_K_J_per_mol_K": 539, "strongest_harmonic_infrared_bands_[cm⁻¹,km/mol]": [[488, 136], [1434, 149], [2338, 3000], [2345, 2842], [2390, 186]], "atoms_Å": "Sn 0.000 0.000 0.000; O -0.347 3.342 2.243; C -0.492 2.554 1.404; N -0.703 1.786 0.495; O -3.844 -1.242 0.080; C -2.697 -1.206 -0.088; N -1.507 -1.250 -0.295; O 3.219 -0.060 -2.442; C 2.135 0.040 -2.041; N 0.981 0.164 -1.707; O 1.310 -2.596 2.802; C 1.231 -1.672 2.106; N 1.220 -0.679 1.416"}}, {"species": "Sn(NCO)3", "name": "tris(isocyanato)tin", "formula": "C3N3O3Sn", "spin": "doublet", "⟨S²⟩_in_ωB97M-V": 0.755, "starts_relaxed": {"by the learned potential": 32, "by DFT, until clearly higher": 3}, "in_PBE0-D3(BJ)": {"bonds_to_the_centre": [{"ligand": "NCO", "count": 3, "distances_Å": {"Sn–N": 2.018}, "bond_order": 0.77, "relaxed_force_constant_N_per_m": 243, "ligand's_intrinsic_charge_e": -0.42}], "angles_degrees": {"N–Sn–N": [103]}, "centre's_charge_e": {"intrinsic": 1.28, "Bader": 1.77}, "centre's_intrinsic_spin_population": 0.62, "dipole_moment_D": 1.98, "highest_filled_level_eV": -7.74, "orbital_gap_eV": 2.55, "zero_point_energy_kJ_per_mol": 103.5, "entropy_at_298_K_J_per_mol_K": 457, "strongest_harmonic_infrared_bands_[cm⁻¹,km/mol]": [[446, 186], [639, 53], [674, 58], [1422, 70], [2313, 5719]], "atoms_Å": "Sn 0.000 0.000 0.000; O 2.960 2.031 -1.979; C 1.948 1.757 -1.474; N 0.873 1.540 -0.969; O -0.460 0.497 4.043; C -0.531 0.644 2.891; N -0.647 0.858 1.709; O -2.848 -2.033 -2.135; C -2.262 -1.190 -1.588; N -1.709 -0.268 -1.039"}}, {"species": "NCO", "name": "the neutral radical of the isocyanato ligand", "formula": "CNO", "smiles": "[N]=C=O", "spin": "doublet", "⟨S²⟩_in_ωB97M-V": 0.764}], "run_times": ["search over shapes, conformers and spins, with the learned potential OrbMol-v2, 3 runs (3 to 13 atoms): 10 to 121 s each on 4 vCPUs (AMD EPYC).", "PBE0-D3(BJ) relaxations and vibrations, in the DFT code, 2 runs (10 to 13 atoms): 528 to 816 s each on 8 vCPUs (AMD EPYC).", "single points in four functionals, with PBE0's charges and bond orders, in the DFT code, 2 runs (10 to 13 atoms): 66 to 143 s each on 8 vCPUs (AMD EPYC).", "PBE0-D3(BJ) relaxations and vibrations, in the DFT code (3 atoms): 67 s on 4 vCPUs (Intel Xeon).", "single points in four functionals, with PBE0's charges and bond orders, in the DFT code (3 atoms): 20 s on 4 vCPUs (AMD EPYC).", "PBE0 single points without and with spin–orbit coupling, in the DFT code (13 atoms): 17 s on 8 vCPUs (AMD EPYC).", "CCSD(T) in a triple-zeta basis, and MP2 in a quadruple-zeta one, in the DFT code (13 atoms): 726 s on 16 vCPUs (AMD EPYC).", "PBE0 single points without and with spin–orbit coupling, in the DFT code, 2 runs (3 to 10 atoms): 14 to 120 s each on 4 vCPUs (AMD EPYC).", "CCSD(T) in a triple-zeta basis, and MP2 in a quadruple-zeta one, in the DFT code, in which at least one calculation stopped for want of memory (10 atoms): 80 s on 16 vCPUs (Intel Xeon).", "CCSD(T) in a triple-zeta basis, and MP2 in a quadruple-zeta one, in the DFT code (10 atoms): 566 s on 32 vCPUs (Intel Xeon).", "CCSD(T) in a triple-zeta basis, and MP2 in a quadruple-zeta one, in the DFT code (3 atoms): 20 s on 4 vCPUs (AMD EPYC).", "PBE0-D3(BJ) single points of the two unrelaxed fragments, in the DFT code (10 atoms): 15 s on 4 vCPUs (AMD EPYC)."]}